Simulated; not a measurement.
{"formula": "Sc5Al3", "space_group": "I4/mmm", "property": "altermagnetism and spin splitting", "method": {"name": "r²SCAN", "program": "dft", "known_error": "Its classing of a given order agreed with a second analysis for all 137 antiferromagnets in our tests, so it is as sure as the calculated order and structure."}, "notes": ["The remaining notes are on the crystal's structure and ground state.", "r²SCAN can give a metal moments that are too large, or that the real one lacks, and can choose the wrong order."], "structure": {"cell": {"a": 4.592, "c": 15.693}, "sites": [["Sc", "2a", 0, 0, 0], ["Sc", "8g", 0, 0.5, 0.1332], ["Al", "2b", 0, 0, 0.5], ["Al", "4e", 0, 0, 0.2479]], "relaxed_in": "r²SCAN", "starting_structure": "a calculated one from the Alexandria database"}, "values": {"is_altermagnet": false, "largest_spin_moment_within_a_sphere_μB": 0.7}, "ground_state": {"method": "r²SCAN", "program": "dft", "energy_above_hull_meV_per_atom": 41, "magnetic_order": "antiferromagnetic"}, "notes_on_the_results": {"notes": ["In the calculated order, spins are parallel out to 6.49 Å, and opposed in all of the Sc1–Sc1 pairs at 8.49 Å and in none at 9.18 Å. That leaves out the Sc atoms with smaller moments. An element's sites are numbered as they come in the structure. The real crystal's pattern can be another.", "It isn't an altermagnet, since a translation takes one spin's atoms to the other's, which makes the two spins' bands the same at every k-point. None of the orders that were searched is one."]}}